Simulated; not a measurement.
{"subject": "A step of wet etching: the Si–O bond of Si(OH)₃–OSiH₃, attacked in water by water, with 1 further water molecule", "context": "The cluster is a free molecule that stands for one site of SiO₂, with no lattice to hold it. The etchant is met in rinses and every aqueous bath. Clusters and etchants are crossed systematically, so this needn't be a workable etch, and one step's rate isn't a film's etch rate.", "cluster_smiles": "O[Si:1](O)(O)[O:2][SiH3]", "etchant_smiles": "[OH2:3]", "numbered_atoms": "1 is the centre, 2 leaves it, and 3 or an atom like it attacks. Protons on N, O, S and halogens are free to move, so the names are of the starting forms.", "total_charge": 0, "method": {"search": "A learned potential (OrbMol-v2), with a correction for the solvent that we fitted to DFT, searched at random for the complexes, intermediates and saddles, with protons passing directly or by way of the other molecules. It kept only paths on which the named etchant breaks the named bond, though a water may bind the centre too, and which leave the cluster's other bonds whole. So an attack by another of the molecules, on another bond or on a capping group may be faster. Most of that search ran on a quicker network that we taught to copy the potential, which then refined the lowest. All structures are closed shells, so no path by way of radicals, or of the solid's own electrons and holes, was searched.", "structures_and_vibrations": "B3LYP-D4 in PySCF, in a C-PCM continuum of water with SMD's radii (but at least 2 Å for metals), then converged the lowest candidates, followed each saddle downhill to both its ends by relaxations in short steps, and gave the vibrations, by differences of its forces. Its basis is def2-SVP on H to F, and def2-TZVP on heavier atoms without the main groups' f functions, with diffuse functions on N, chalcogens and halogens. Every structure, vibration and energy here is from DFT or beyond. ", "energies": "Final energies are single points by PySCF, in the def2-TZVPD basis with density fitting, in SMD's continuum of water at 25 °C, with SMD18's radii for Br and I and at least 2 Å for each metal. Elements past Kr have def2's scalar-relativistic core potentials, and there is no other relativity, no spin–orbit coupling and no counterpoise correction. The second continuum is C-PCM, with 1.2 times the van der Waals radii (1.32 Å for H, and at least 2.4 Å for metals) and no surface tensions. The values in a vacuum are on the same structures. There most ions with two or more negative charges don't bind their last electrons, which only the basis holds in. CCSD(T) is a composite estimate of its basis limit in a vacuum, with ωB97M-V's solvation energy added: Hartree–Fock in quadruple zeta, MP2's correlation extrapolated from triple and quadruple zeta (both by PySCF), and Psi4's DLPNO-CCSD(T) less its local MP2 in triple zeta, with its normal cut-offs, but for a tight one on pairs and looser ones on triples. The bases are jun-cc-pV(n+d)Z for H, B to F and Al to Cl, cc-pwCVnZ for the d block, and aug-cc-pwCVnZ less its highest diffuse shell for the heavier p block, with core potentials from Cu on. The d block's outer cores and the heavier p block's d shells are correlated, and other cores are frozen. On 14 small reactions of ours, the local approximation was 0.014 eV (0.6% of their mean size) from canonical CCSD(T) on average, and at most 0.04 eV (3%), and bound every complex a little too weakly.", "charges_and_bond_orders": "Charges, Wiberg's bond orders (both in intrinsic atomic orbitals) and frontier levels are ωB97M-V's in SMD. Atoms are numbered by their lines in that point's own structure, and angles are in degrees.", "free_energies": "A free energy adds to each method's energy the zero-point and thermal terms of a rigid rotor and harmonic oscillator, with Grimme's free-rotor entropy for soft modes, at 1 mol/L. Each state is the lowest arrangement that was found for it, with no symmetry number or entropy of conformers, so values are for one bond. Changes of conformer and of hydrogen bonds, the moves of protons away from an intermediate's centre or within the reactants' and products' complexes, and a metal's uptake of water are all taken to be fast.", "barriers_and_rates": "The barrier is the largest rise in free energy along the path, from the separate reactants, their complex, or any intermediate that is reached before that rise's top. B3LYP-D4, with estimated thermal terms, judges which minima off the path are so reached. But where such a minimum seemed deep enough to raise the barrier, and its way in lay within about 30 kJ/mol of that top, ωB97M-V at 25 °C settles it for all methods. Every method's barrier is along the path that is lowest by ωB97M-V, which needn't be its own lowest. Rates are Eyring's, with no tunnelling or recrossing. The continuum is that of pure water at 25 °C at every temperature, which is a rough stand-in for a hot or concentrated bath, and its own entropy is counted in the energy. Bringing molecules together costs a gas's entropy here, so a barrier from the separate reactants probably grows too fast with temperature, by roughly 15 kJ/mol in 100 K, and these rates give no reliable activation energy."}, "known_errors": "These calculations missed their check against measurements, in every method. On 31 measured rates of molecules in water, ωB97M-V's barriers are 13 kJ/mol (17%) off on average, which is over a hundredfold in rate. It orders 49 of 53 clearly different pairs of molecules' rates rightly, but its differences are about as far off as the measured ones are large. Against 19 etch rates of Si, Ge and their compounds, each taken as one site's barrier, it's 27 kJ/mol (30%) off, and orders only 16 of 21 clear pairs rightly, so it doesn't predict selectivities. Its 22 activation energies are 30 kJ/mol (51%) too low on average. No molecule tested an oxidation, fluoride's attack on Si, or any bond of Si or Ge but Si–O, and nothing tested HfO₂, ZrO₂, a low-k film or any III–V compound but AlN. For Si–O bonds, ωB97M-V's barriers are 13 kJ/mol (19%) too high on average for four methylsiloxanes with H₃O⁺ and OH⁻, but 30 (30%) too low against six etch rates of silica. In our own tests, three new searches in place of the one, with an earlier and less thorough way of following them up, moved 102 barriers by 4 kJ/mol (6%) on average, 13 of them by over 10, and by at most 26. Converging and vibrating the structures again in a triple-zeta basis on every atom moved 21 smaller cases' barriers by 1.2 kJ/mol (1.4%) on average, and by at most 4. The forces leave out the grid's response. Adding it, on a finer grid, moved 34 structures' free energies by 0.3 kJ/mol on average (0.4% of a typical barrier), and by at most 3.", "separate_reactants": {"about": "The zero of every level is the cluster alone at 1 mol/L, and the etchant together with its waters at 27.7 mol/L, which is pure water's 55.3 shared among such clusters, each in the continuum.", "cluster": {"centre": "Si2", "centre's_charge": 1.97, "centre's_neighbours": [{"atoms": "Si2–O5", "group": "O(Si), which leaves", "length_ang": 1.618, "bond_order": 0.72, "charge": -1.03, "hydrogen_bonds_accepted": 0}, {"atoms": "Si2–O1", "group": "OH", "length_ang": 1.633, "bond_order": 0.75, "charge": -0.91, "hydrogen_bonds_accepted": 0, "angle_from_the_leaving_atom": 112}, {"atoms": "Si2–O3", "group": "OH", "length_ang": 1.638, "bond_order": 0.75, "charge": -0.92, "hydrogen_bonds_accepted": 0, "angle_from_the_leaving_atom": 105}, {"atoms": "Si2–O4", "group": "OH", "length_ang": 1.633, "bond_order": 0.75, "charge": -0.91, "hydrogen_bonds_accepted": 0, "angle_from_the_leaving_atom": 112}], "highest_filled_eV": -11.136, "lowest_empty_eV": 0.59}, "etchant_with_its_waters": {"molecules": "2 H₂O", "highest_filled_eV": -11.431}}, "mechanism": "associative: the centre takes a new group, and the bond breaks afterwards", "lowest_path_found": [{"point": "the reactants' complex", "molecules": "Si₂H₆O₄ + 2 H₂O", "free_energy_at_25_C_kJ_per_mol": {"ωB97M-V": 14.4, "PBE0-D3(BJ)": 10.2, "r²SCAN-D4": 9.6, "LC-ωPBE-D3(BJ)": 15.9, "CCSD(T)": 16.7, "ωB97M-V in C-PCM": 15.6}, "energy_without_thermal_terms_by_ωB97M-V_kJ_per_mol": -36.8, "centre": "Si2", "centre's_charge": 1.95, "centre's_neighbours": [{"atoms": "Si2–O5", "group": "O(Si), which leaves", "length_ang": 1.632, "bond_order": 0.7, "charge": -1.02, "hydrogen_bonds_accepted": 0}, {"atoms": "Si2–O1", "group": "OH", "length_ang": 1.635, "bond_order": 0.75, "charge": -0.94, "hydrogen_bonds_accepted": 0, "angle_from_the_leaving_atom": 109}, {"atoms": "Si2–O3", "group": "OH", "length_ang": 1.632, "bond_order": 0.76, "charge": -0.91, "hydrogen_bonds_accepted": 0, "angle_from_the_leaving_atom": 111}, {"atoms": "Si2–O4", "group": "OH", "length_ang": 1.63, "bond_order": 0.76, "charge": -0.94, "hydrogen_bonds_accepted": 0, "angle_from_the_leaving_atom": 111}]}, {"point": "saddle 1", "what": "Between the two ends of its descents, Si2–O7 forms.", "unstable_mode_per_cm": "105i", "that_mode_mostly_changes": ["Si2–O7"], "free_energy_at_25_C_kJ_per_mol": {"ωB97M-V": 98.6, "PBE0-D3(BJ)": 101.2, "r²SCAN-D4": 95.4, "LC-ωPBE-D3(BJ)": 102.1, "CCSD(T)": 104.4, "ωB97M-V in C-PCM": 101.9}, "energy_without_thermal_terms_by_ωB97M-V_kJ_per_mol": 42.7, "centre": "Si2", "centre's_charge": 1.89, "centre's_neighbours": [{"atoms": "Si2–O5", "group": "O(Si), which leaves", "length_ang": 1.692, "bond_order": 0.63, "charge": -1.03, "hydrogen_bonds_accepted": 0}, {"atoms": "Si2–O1", "group": "OH", "length_ang": 1.696, "bond_order": 0.67, "charge": -0.92, "hydrogen_bonds_accepted": 0, "angle_from_the_leaving_atom": 91}, {"atoms": "Si2–O3", "group": "OH", "length_ang": 1.698, "bond_order": 0.67, "charge": -0.93, "hydrogen_bonds_accepted": 0, "angle_from_the_leaving_atom": 155}, {"atoms": "Si2–O4", "group": "OH", "length_ang": 1.665, "bond_order": 0.69, "charge": -0.93, "hydrogen_bonds_accepted": 0, "angle_from_the_leaving_atom": 102}, {"atoms": "Si2–O7", "group": "OH₂", "length_ang": 1.954, "bond_order": 0.37, "charge": -0.69, "hydrogen_bonds_accepted": 0, "angle_from_the_leaving_atom": 81}]}, {"point": "intermediate 1", "what": "an adduct", "molecules": "Si₂H₈O₅ + H₂O", "free_energy_at_25_C_kJ_per_mol": {"ωB97M-V": 90.8, "PBE0-D3(BJ)": 92.2, "r²SCAN-D4": 85.8, "LC-ωPBE-D3(BJ)": 92.5, "CCSD(T)": 96.5, "ωB97M-V in C-PCM": 94.9}, "energy_without_thermal_terms_by_ωB97M-V_kJ_per_mol": 34.3, "centre": "Si2", "centre's_charge": 1.89, "centre's_neighbours": [{"atoms": "Si2–O5", "group": "O(Si), which leaves", "length_ang": 1.728, "bond_order": 0.57, "charge": -1.05, "hydrogen_bonds_accepted": 0}, {"atoms": "Si2–O1", "group": "OH", "length_ang": 1.677, "bond_order": 0.7, "charge": -0.91, "hydrogen_bonds_accepted": 0, "angle_from_the_leaving_atom": 91}, {"atoms": "Si2–O3", "group": "OH", "length_ang": 1.732, "bond_order": 0.61, "charge": -0.96, "hydrogen_bonds_accepted": 0, "angle_from_the_leaving_atom": 172}, {"atoms": "Si2–O4", "group": "OH", "length_ang": 1.678, "bond_order": 0.71, "charge": -0.92, "hydrogen_bonds_accepted": 0, "angle_from_the_leaving_atom": 92}, {"atoms": "Si2–O7", "group": "OH₂", "length_ang": 1.808, "bond_order": 0.46, "charge": -0.69, "hydrogen_bonds_accepted": 0, "angle_from_the_leaving_atom": 85}]}, {"point": "saddle 2", "what": "Between the two ends of its descents, Si2–O5 breaks, H16 moves from O7 to O8 and H18 moves from O8 to O5.", "unstable_mode_per_cm": "265i", "that_mode_mostly_changes": ["O7–H16", "O5–H18", "O8–H16"], "free_energy_at_25_C_kJ_per_mol": {"ωB97M-V": 112.5, "PBE0-D3(BJ)": 109.2, "r²SCAN-D4": 100.1, "LC-ωPBE-D3(BJ)": 112.3, "CCSD(T)": 121.7, "ωB97M-V in C-PCM": 117.2}, "energy_without_thermal_terms_by_ωB97M-V_kJ_per_mol": 54.6, "centre": "Si2", "centre's_charge": 1.87, "centre's_neighbours": [{"atoms": "Si2–O5", "group": "O(Si), which leaves", "length_ang": 1.816, "bond_order": 0.49, "charge": -1.01, "hydrogen_bonds_accepted": 1}, {"atoms": "Si2–O1", "group": "OH", "length_ang": 1.679, "bond_order": 0.69, "charge": -0.91, "hydrogen_bonds_accepted": 0, "angle_from_the_leaving_atom": 88}, {"atoms": "Si2–O3", "group": "OH", "length_ang": 1.738, "bond_order": 0.6, "charge": -0.96, "hydrogen_bonds_accepted": 0, "angle_from_the_leaving_atom": 177}, {"atoms": "Si2–O4", "group": "OH", "length_ang": 1.682, "bond_order": 0.7, "charge": -0.93, "hydrogen_bonds_accepted": 0, "angle_from_the_leaving_atom": 91}, {"atoms": "Si2–O7", "group": "OH", "length_ang": 1.734, "bond_order": 0.58, "charge": -0.82, "hydrogen_bonds_accepted": 1, "angle_from_the_leaving_atom": 86}], "other_changing_bonds": [{"atoms": "O5–H18", "length_ang": 1.599, "bond_order": 0.15}, {"atoms": "O7–H16", "length_ang": 1.349, "bond_order": 0.29}, {"atoms": "O8–H16", "length_ang": 1.104, "bond_order": 0.53}, {"atoms": "O8–H18", "length_ang": 1.022, "bond_order": 0.67}]}, {"point": "the products' complex", "molecules": "SiH₄O₄ + SiH₄O + H₂O", "free_energy_at_25_C_kJ_per_mol": {"ωB97M-V": 30.4, "PBE0-D3(BJ)": 26.4, "r²SCAN-D4": 24.8, "LC-ωPBE-D3(BJ)": 33.0, "CCSD(T)": 33.5, "ωB97M-V in C-PCM": 31.3}, "energy_without_thermal_terms_by_ωB97M-V_kJ_per_mol": -18.8, "centre": "Si2", "centre's_charge": 1.95, "centre's_neighbours": [{"atoms": "Si2–O5", "group": "OH(Si), which leaves", "length_ang": 3.544, "bond_order": 0, "charge": -0.9, "hydrogen_bonds_accepted": 1}, {"atoms": "Si2–O1", "group": "OH", "length_ang": 1.636, "bond_order": 0.75, "charge": -0.92, "hydrogen_bonds_accepted": 0}, {"atoms": "Si2–O3", "group": "OH", "length_ang": 1.645, "bond_order": 0.73, "charge": -0.92, "hydrogen_bonds_accepted": 0}, {"atoms": "Si2–O4", "group": "OH", "length_ang": 1.631, "bond_order": 0.76, "charge": -0.94, "hydrogen_bonds_accepted": 0}, {"atoms": "Si2–O8", "group": "OH", "length_ang": 1.632, "bond_order": 0.75, "charge": -0.94, "hydrogen_bonds_accepted": 0}]}], "barrier": {"at_25_C_kJ_per_mol": {"ωB97M-V": 112.5, "PBE0-D3(BJ)": 109.2, "r²SCAN-D4": 100.1, "LC-ωPBE-D3(BJ)": 112.3, "CCSD(T)": 121.7, "ωB97M-V in C-PCM": 117.2}, "range_over_the_methods_kJ_per_mol": 21.6, "that_range_as_percent_of_ωB97M-V's_barrier": 19, "by_ωB97M-V_it_runs": "from the separate reactants to saddle 2", "its_parts_by_ωB97M-V_kJ_per_mol": {"energy_in_a_vacuum": 58.2, "the_continuum": -3.6, "zero_point_energy": 11.1, "thermal_enthalpy": -8.9, "minus_T_times_entropy": 55.8}, "the_same_rise_by_the_structures'_B3LYP-D4_kJ_per_mol": 119.6}, "rates": [{"celsius": 25, "barrier_by_ωB97M-V_kJ_per_mol": 112.5, "log10_of_the_rate_per_second_in_pure_water": {"ωB97M-V": -6.9, "PBE0-D3(BJ)": -6.3, "r²SCAN-D4": -4.7, "LC-ωPBE-D3(BJ)": -6.9, "CCSD(T)": -8.5, "ωB97M-V in C-PCM": -7.7}}, {"celsius": 80, "barrier_by_ωB97M-V_kJ_per_mol": 122.5, "log10_of_the_rate_per_second_in_pure_water": {"ωB97M-V": -5.2, "PBE0-D3(BJ)": -4.7, "r²SCAN-D4": -3.4, "LC-ωPBE-D3(BJ)": -5.2, "CCSD(T)": -6.6, "ωB97M-V in C-PCM": -5.9}}, {"celsius": 160, "barrier_by_ωB97M-V_kJ_per_mol": 136.9, "log10_of_the_rate_per_second_in_pure_water": {"ωB97M-V": -3.6, "PBE0-D3(BJ)": -3.1, "r²SCAN-D4": -2.1, "LC-ωPBE-D3(BJ)": -3.5, "CCSD(T)": -4.7, "ωB97M-V in C-PCM": -4.1}}], "another_path": {"mechanism": "associative: the centre takes a new group, and the bond breaks afterwards", "points": ["the reactants' complex", {"point": "saddle 3", "what": "Between the two ends of its descents, Si2–O8 forms, H15 moves from O7 to O5 and H17 moves from O8 to O7.", "unstable_mode_per_cm": "615i", "that_mode_mostly_changes": ["O5–H15", "O7–H15"], "free_energy_at_25_C_kJ_per_mol": {"ωB97M-V": 116.6, "PBE0-D3(BJ)": 112.3, "r²SCAN-D4": 104.5, "LC-ωPBE-D3(BJ)": 115.6, "CCSD(T)": 127.0, "ωB97M-V in C-PCM": 117.3}, "energy_without_thermal_terms_by_ωB97M-V_kJ_per_mol": 63.0, "centre": "Si2", "centre's_charge": 1.88, "centre's_neighbours": [{"atoms": "Si2–O5", "group": "O(Si), which leaves", "length_ang": 1.767, "bond_order": 0.52, "charge": -0.9, "hydrogen_bonds_accepted": 1}, {"atoms": "Si2–O1", "group": "OH", "length_ang": 1.679, "bond_order": 0.7, "charge": -0.92, "hydrogen_bonds_accepted": 0, "angle_from_the_leaving_atom": 118}, {"atoms": "Si2–O3", "group": "OH", "length_ang": 1.681, "bond_order": 0.7, "charge": -0.92, "hydrogen_bonds_accepted": 0, "angle_from_the_leaving_atom": 117}, {"atoms": "Si2–O4", "group": "OH", "length_ang": 1.751, "bond_order": 0.57, "charge": -0.93, "hydrogen_bonds_accepted": 0, "angle_from_the_leaving_atom": 87}, {"atoms": "Si2–O8", "group": "OH", "length_ang": 1.773, "bond_order": 0.56, "charge": -0.91, "hydrogen_bonds_accepted": 1, "angle_from_the_leaving_atom": 87}], "other_changing_bonds": [{"atoms": "O5–H15", "length_ang": 1.211, "bond_order": 0.41}, {"atoms": "O7–H15", "length_ang": 1.207, "bond_order": 0.42}, {"atoms": "O8–H17", "length_ang": 1.645, "bond_order": 0.14}]}, {"point": "intermediate 2", "what": "an adduct", "molecules": "Si₂H₈O₅ + H₂O", "free_energy_at_25_C_kJ_per_mol": {"ωB97M-V": 76.8, "PBE0-D3(BJ)": 80.5, "r²SCAN-D4": 75.3, "LC-ωPBE-D3(BJ)": 80.1, "CCSD(T)": 83.5, "ωB97M-V in C-PCM": 78.3}, "energy_without_thermal_terms_by_ωB97M-V_kJ_per_mol": 23.6, "centre": "Si2", "centre's_charge": 1.89, "centre's_neighbours": [{"atoms": "Si2–O5", "group": "OH(Si), which leaves", "length_ang": 2.007, "bond_order": 0.31, "charge": -0.84, "hydrogen_bonds_accepted": 0}, {"atoms": "Si2–O1", "group": "OH", "length_ang": 1.714, "bond_order": 0.65, "charge": -0.95, "hydrogen_bonds_accepted": 0, "angle_from_the_leaving_atom": 177}, {"atoms": "Si2–O3", "group": "OH", "length_ang": 1.666, "bond_order": 0.7, "charge": -0.92, "hydrogen_bonds_accepted": 0, "angle_from_the_leaving_atom": 84}, {"atoms": "Si2–O4", "group": "OH", "length_ang": 1.67, "bond_order": 0.69, "charge": -0.9, "hydrogen_bonds_accepted": 0, "angle_from_the_leaving_atom": 81}, {"atoms": "Si2–O8", "group": "OH", "length_ang": 1.669, "bond_order": 0.7, "charge": -0.92, "hydrogen_bonds_accepted": 0, "angle_from_the_leaving_atom": 83}], "imaginary_modes_counted_as_real_per_cm": ["52i"]}, {"point": "saddle 4", "what": "Between the two ends of its descents, Si2–O5 breaks.", "unstable_mode_per_cm": "132i", "that_mode_mostly_changes": ["Si2–O5"], "free_energy_at_25_C_kJ_per_mol": {"ωB97M-V": 75.0, "PBE0-D3(BJ)": 79.8, "r²SCAN-D4": 74.3, "LC-ωPBE-D3(BJ)": 80.3, "CCSD(T)": 82.2, "ωB97M-V in C-PCM": 75.7}, "energy_without_thermal_terms_by_ωB97M-V_kJ_per_mol": 25.3, "note": "By ωB97M-V, with the thermal terms, it lies under a neighbouring minimum, and so is no barrier from that side.", "centre": "Si2", "centre's_charge": 1.9, "centre's_neighbours": [{"atoms": "Si2–O5", "group": "OH(Si), which leaves", "length_ang": 2.226, "bond_order": 0.21, "charge": -0.86, "hydrogen_bonds_accepted": 0}, {"atoms": "Si2–O1", "group": "OH", "length_ang": 1.655, "bond_order": 0.72, "charge": -0.92, "hydrogen_bonds_accepted": 0, "angle_from_the_leaving_atom": 80}, {"atoms": "Si2–O3", "group": "OH", "length_ang": 1.658, "bond_order": 0.71, "charge": -0.9, "hydrogen_bonds_accepted": 0, "angle_from_the_leaving_atom": 78}, {"atoms": "Si2–O4", "group": "OH", "length_ang": 1.689, "bond_order": 0.68, "charge": -0.94, "hydrogen_bonds_accepted": 0, "angle_from_the_leaving_atom": 177}, {"atoms": "Si2–O7", "group": "OH", "length_ang": 1.657, "bond_order": 0.72, "charge": -0.92, "hydrogen_bonds_accepted": 0, "angle_from_the_leaving_atom": 80}], "other_imaginary_modes_counted_as_real_per_cm": ["67i"]}, "the products' complex"], "barrier_at_25_C_kJ_per_mol": {"ωB97M-V": 116.6, "PBE0-D3(BJ)": 112.3, "r²SCAN-D4": 104.5, "LC-ωPBE-D3(BJ)": 115.6, "CCSD(T)": 127.0, "ωB97M-V in C-PCM": 117.3}}, "net_reaction": {"about": "That bond's reaction with the neutral reagent, between separate molecules in the continuum with no explicit water, each at 1 mol/L but for water, which is pure. Against eight measured equilibria, ωB97M-V's net reactions are 28 kJ/mol (109%) too favourable for the four in which HF replaces a borate's OH, and 6 (47%) off on average for the rest.", "smiles": "O + O[Si](O)(O)O[SiH3] >> O[SiH3] + O[Si](O)(O)O", "free_energy_at_25_C_kJ_per_mol": {"ωB97M-V": 4.7, "PBE0-D3(BJ)": 5.0, "r²SCAN-D4": 3.9, "LC-ωPBE-D3(BJ)": 6.6, "CCSD(T)": 7.1, "ωB97M-V in C-PCM": 5.4}, "energy_without_thermal_terms_by_ωB97M-V_kJ_per_mol": 17.2}, "starts_in_the_search": 13314, "series": ["Si–OSiH₃, with OH or F on the centre, in which what changes is the number of F groups on the centre", "Si–OSiH₃, with OH or OSiH₃ on the centre, in which what changes is the number of OSiH₃ groups on the centre", "Si(OH)₂–OSiH₃, with OH or O⁻ on the centre, in which what changes is the number of O⁻ groups on the centre", "Si(OH)₃ bound to another Si through O, in which what changes is the group that leaves", "Si–OSiH₃, with OH or CH₃ on the centre, in which what changes is the number of CH₃ groups on the centre", "Si–OSiH₃, with OH or H on the centre, in which what changes is the number of H groups on the centre", "Si–OSiH₃, with OH or NH₂ on the centre, in which what changes is the number of NH₂ groups on the centre", "Si(OH)₃ bound to SiH₃ through a bridge, in which what changes is the bridge", "Si(OH)₃–OSiH₃ with each etchant"], "structures_ang": {"the separate cluster": ["O -1.291 1.929 0.038", "Si -0.788 0.436 0.470", "O 0.247 0.451 1.739", "O -2.203 -0.311 0.795", "O 0.019 -0.307 -0.720", "Si 1.414 -0.958 -1.309", "H -0.630 2.605 -0.171", "H -0.037 0.858 2.571", "H -2.192 -1.245 1.052", "H 2.207 0.100 -1.977", "H 2.203 -1.549 -0.201", "H 1.050 -2.008 -2.287"], "the reactants' complex": ["O -1.535 -0.732 -1.147", "Si -0.271 -1.573 -0.539", "O -0.256 -3.060 -1.211", "O -0.393 -1.849 1.063", "O 1.109 -0.771 -0.877", "Si 2.144 0.464 -0.548", "O -1.524 1.776 -0.012", "O -0.552 0.549 2.307", "H -1.619 0.202 -0.839", "H -0.219 -3.141 -2.175", "H -0.434 -1.031 1.625", "H 3.318 0.327 -1.440", "H 2.578 0.399 0.869", "H 1.475 1.764 -0.797", "H -0.903 2.387 -0.441", "H -2.357 2.270 0.063", "H 0.315 0.916 2.536", "H -0.877 1.103 1.562"], "saddle 1": ["O 0.490 0.169 2.324", "Si -0.471 -0.420 1.058", "O -0.537 -1.951 1.789", "O -2.066 0.040 1.191", "O 0.146 0.755 0.008", "Si 1.168 2.029 0.118", "O -0.545 -1.428 -0.615", "O 0.483 -0.509 -2.850", "H 0.471 -0.383 3.119", "H -1.175 -2.582 1.428", "H -2.286 0.872 0.749", "H 2.546 1.609 0.479", "H 1.210 2.670 -1.221", "H 0.700 3.036 1.105", "H -0.402 -2.388 -0.618", "H -0.155 -1.040 -1.460", "H 0.089 -0.923 -3.635", "H 0.337 0.443 -2.971"], "intermediate 1": ["O 0.618 -0.054 2.157", "Si -0.568 -0.423 1.030", "O -0.859 -1.958 1.777", "O -2.186 0.007 1.147", "O -0.183 0.984 0.104", "Si 1.063 2.032 0.019", "O -0.068 -1.343 -0.443", "O 0.592 -0.330 -2.688", "H 0.698 -0.715 2.861", "H -1.722 -2.346 1.578", "H -2.372 0.861 0.731", "H 2.375 1.343 -0.108", "H 0.869 2.881 -1.185", "H 1.123 2.927 1.205", "H -0.113 -2.313 -0.458", "H 0.183 -0.936 -1.354", "H 0.581 -0.979 -3.410", "H -0.032 0.363 -2.962"], "saddle 2": ["O 0.804 -0.084 1.902", "Si -0.358 -0.572 0.794", "O -0.874 -1.858 1.844", "O -1.911 0.071 0.719", "O 0.255 0.726 -0.318", "Si 1.043 2.121 0.055", "O 0.077 -1.689 -0.459", "O 0.308 -0.489 -2.525", "H 0.749 -0.560 2.743", "H -1.754 -2.205 1.647", "H -1.981 0.833 0.126", "H 2.464 1.899 0.422", "H 1.015 2.970 -1.165", "H 0.370 2.858 1.154", "H -0.164 -2.613 -0.295", "H 0.183 -1.240 -1.726", "H -0.502 -0.451 -3.064", "H 0.277 0.282 -1.854"], "the products' complex": ["O -2.953 -2.012 0.504", "Si -1.628 -1.112 0.173", "O -1.867 -0.069 -1.077", "O -0.489 -2.227 -0.174", "O 1.037 1.134 0.816", "Si 1.060 2.553 -0.048", "O 2.051 -1.155 -0.228", "O -1.266 -0.180 1.462", "H -3.799 -1.560 0.640", "H -1.973 -0.436 -1.968", "H 0.445 -1.917 -0.234", "H 0.068 3.440 0.597", "H 0.691 2.314 -1.465", "H 2.405 3.178 -0.001", "H 1.517 0.348 0.448", "H 2.717 -1.617 0.308", "H -0.465 0.389 1.355", "H 2.449 -1.071 -1.110"], "saddle 3": ["O 1.404 1.868 -0.140", "Si 0.981 0.251 -0.303", "O 1.936 -0.926 -1.030", "O 1.646 -0.145 1.267", "O -0.587 -0.261 0.331", "Si -0.827 -0.862 1.896", "O -2.257 0.031 -1.363", "O 0.155 0.626 -1.826", "H 1.941 2.033 0.648", "H 1.775 -1.004 -1.982", "H 2.183 -0.949 1.277", "H -0.092 -2.120 2.130", "H -0.568 0.157 2.930", "H -2.282 -1.164 1.886", "H -1.539 -0.150 -0.410", "H -2.866 0.769 -1.182", "H -1.475 0.410 -1.881", "H 0.472 1.438 -2.246"], "intermediate 2": ["O 1.709 2.257 -0.559", "Si 0.729 0.914 -0.144", "O -0.430 1.243 -1.295", "O 0.436 1.293 1.456", "O -0.491 -0.607 0.332", "Si -1.489 -0.707 1.682", "O -0.789 -2.382 -1.543", "O 1.817 -0.314 -0.451", "H 2.514 2.379 -0.036", "H -0.203 2.008 -1.845", "H 0.738 2.171 1.730", "H -2.336 0.498 1.794", "H -2.344 -1.893 1.433", "H -0.693 -0.921 2.907", "H -0.608 -1.293 -0.403", "H 0.077 -2.633 -1.904", "H -1.275 -2.015 -2.299", "H 2.638 0.002 -0.856"], "saddle 4": ["O 0.684 0.157 -1.621", "Si 1.292 -0.042 -0.094", "O 1.263 1.264 0.927", "O 2.923 -0.131 -0.523", "O -0.874 0.129 0.390", "Si -1.625 1.541 0.862", "O 1.034 -1.506 0.640", "O -2.305 -1.769 -0.774", "H 1.367 0.138 -2.308", "H 2.081 1.782 0.945", "H 3.564 -0.240 0.193", "H -3.086 1.322 0.713", "H -1.215 2.674 0.004", "H -1.317 1.833 2.278", "H -2.058 -2.642 -0.430", "H 1.787 -2.111 0.567", "H -2.094 -1.812 -1.721", "H -1.422 -0.585 -0.048"]}, "run_times": ["search by a learned potential (OrbMol-v2) plus a model of solvation, 2 runs (12 to 18 atoms): 74 to 1,078 s each on 16 vCPUs (AMD EPYC).", "convergence of saddles, with the descents to their ends, by B3LYP-D4 in C-PCM water, in PySCF, 6 runs (18 atoms): 268 to 413 s each on 8 vCPUs (AMD EPYC, Intel Xeon).", "relaxation of the lowest candidates by B3LYP-D4 in C-PCM water, in PySCF, 5 runs (18 atoms): 33 to 689 s each on 8 vCPUs (AMD EPYC).", "vibrations by B3LYP-D4 in C-PCM water, in PySCF, 8 runs (18 atoms): 184 to 345 s each on 16 vCPUs (AMD EPYC).", "def2-TZVPD single points in PySCF, in four functionals in SMD water, and in ωB97M-V also in C-PCM and a vacuum, 15 runs (3 to 18 atoms): 18 to 377 s each on 4 vCPUs (AMD EPYC, Intel Xeon).", "relaxation of the lowest candidates by B3LYP-D4 in C-PCM water, in PySCF, 5 runs (3 to 12 atoms): 16 to 195 s each on 4 vCPUs (AMD EPYC).", "vibrations by B3LYP-D4 in C-PCM water, in PySCF, 5 runs (3 to 12 atoms): 7 to 177 s each on 4 vCPUs (AMD EPYC).", "search by a learned potential (OrbMol-v2) plus a model of solvation, 4 runs (3 to 9 atoms): 10 to 208 s each on 4 vCPUs (AMD EPYC)."]}